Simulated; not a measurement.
{"formula": "Sc2Rh2O7", "space_group": "Fd-3m", "property": "band gap", "method": {"name": "HSE06, without phonons or spin–orbit coupling", "program": "dft", "known_error": "In our one test on a magnet of a 4d or 5d metal HSE06's gap was about 2 eV wider than the measured one, and in 44 magnetic insulators of 3d metals it missed by 0.7 eV on average."}, "notes": ["The least direct gap is taken within one spin.", "An atomic sphere holds only a third to three quarters of a 4d or 5d ion's spin.", "The remaining notes are on the crystal's structure and ground state.", "Without a U, r²SCAN can turn an insulating oxide or halide with moments into a metal.", "r²SCAN can give a metal moments that are too large, or that the real one lacks, and can choose the wrong order."], "caution": "Some of these results are doubtful; see the notes after them.", "values": {"band_gap_eV": 0.84, "gap_type": "indirect", "valence_top_at": "W", "conduction_bottom_at": "Γ", "least_direct_gap_eV": 1.24, "least_direct_gap_at": "Γ", "sizes_of_the_largest_moments_within_atomic_spheres_μB": {"Rh": 0.61}}, "structure": {"origin_choice": 2, "cell": {"a": 9.801}, "sites": [["Sc", "16c", 0, 0, 0], ["Rh", "16d", 0.5, 0.5, 0.5], ["O", "8a", 0.125, 0.125, 0.125], ["O", "48f", 0.4065, 0.125, 0.125]], "relaxed_in": "r²SCAN", "starting_structure": "a calculated one from the Alexandria database"}, "ground_state": {"method": "r²SCAN", "program": "dft", "energy_above_hull_meV_per_atom": 71, "band_gap_eV": 0.0, "magnetic_order": "ferromagnetic"}, "notes_on_the_results": {"notes": ["Both edges belong to the minority spin.", "HSE06's state is the lower of two that were found with the d or f orbitals filled differently, by 25 meV per atom.", "HSE06 can hold up moments and open a false gap in a compound of a 4d or 5d metal that is really a metal, as many ruthenates and molybdates are.", "The structure was relaxed as a metal's, since r²SCAN leaves it no gap.", "The remaining notes are on the crystal's structure and ground state.", "The Rh ions lie on a symmetry axis and, by a rough count from the net moment, may have their d level partly filled, and no run started from a Jahn–Teller distortion that alternates from ion to ion. So r²SCAN could have missed a gap that needs such a distortion, or an order of the orbitals or charges.", "The ground state leaves out spin–orbit coupling, which is strong on Rh, and can change or remove the moments, and with them the order and any gap."]}, "run_times": {"this_property": ["HSE06 single point with band energies (22 atoms, 4×4×4 k-mesh, bands at 3 k-points, spin-polarised): 3.0 min on 16 vCPUs (AMD EPYC).", "PBEsol+U single point, 2 runs (22 atoms, 16 k-points, spin-polarised): 9 to 12 s each on 4 vCPUs (AMD EPYC).", "PBEsol+U search for the lowest filling of the orbitals (22 atoms, 16 k-points, spin-polarised, light settings): 3.8 min on 4 vCPUs (AMD EPYC).", "PBEsol+U single point, 2 runs (22 atoms, 16 k-points, spin-polarised): 9 s each on 4 vCPUs (AMD EPYC).", "HSE06 single point with band energies, 2 runs (22 atoms, 4×4×4 k-mesh, spin-polarised): 1.8 min (bands at 7 k-points) and 1.9 min (bands at 3 k-points) on 16 vCPUs (AMD EPYC).", "Together these used 2.1 vCPU-hours."]}}